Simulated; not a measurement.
{"formula": "Sr2Ag3Ga2", "space_group": "Cmcm", "property": "orbital make-up of the electronic states", "method": {"name": "r²SCAN, with Löwdin's projections of the states", "program": "our DFT code", "known_error": "In our tests on 61 crystals, our DFT code and VASP agreed within 0.05 eV on a centre and 1 point on a share nine times in ten, but another choice of orbitals often changes a share by 10 to 60% of itself, and typically moves a centre by 0.1 eV, or by 0.3 for an early metal's d and 0.7 for a metal's p."}, "notes": ["Our DFT code projects the states on free atoms' orbitals, made orthogonal by Löwdin's method, and our own script averages over energy, so counts and shares are approximate.", "A shell's centre is the mean energy of the middle 80% of its filled states, over all its element's atoms, and its marks are the means around their 10% and 90% points. Its count includes its share of the bonds, so a formally empty shell has one too.", "Energies are from the Fermi level, and states are counted down to −12 eV, or −17 for Ga 4s and Ga 4p. A shell may have gaps between its marks, so its centre is a mean and needn't be a level. Weight in a distant band can pull a mark far out, and the centre too.", "Densities of states are of both spins, and are converged to about 5%, except beside narrow peaks and in dips. Those at the Fermi level are averaged over about 0.1 eV, so beside a steep edge they take in its tail.", "The rest of the states lies in shells that aren't named, such as most elements' outer s, or in no orbital, as between the atoms. Most metals' empty p shells aren't projected on, so their neighbours' counts and shares take in part of that weight.", "The empty d shell of Sr is projected on for the shares, and not for the counts.", "The d shell of Sr is wide enough to take in part of the neighbours' states, so its weight at the Fermi level can be too high."], "structure": {"cell": {"a": 4.535, "b": 20.033, "c": 7.439}, "sites": [["Sr", "4c", 0, 0.0583, 0.25], ["Sr", "4c", 0, 0.8399, 0.25], ["Ag", "4c", 0, 0.2226, 0.25], ["Ag", "8f", 0, 0.4362, 0.0646], ["Ga", "8f", 0, 0.3106, 0.5688]], "relaxed_in": "r²SCAN", "starting_structure": "a calculated one from the Alexandria database"}, "values": {"filled_shells": {"Ag 4d": {"electrons_per_atom": 9.8, "centre_eV": -5.2, "lower_mark_eV": -5.9, "upper_mark_eV": -4.4}, "Ga 4s": {"electrons_per_atom": 1.4, "centre_eV": -6.11, "lower_mark_eV": -8.4, "upper_mark_eV": -1.8}, "Ga 4p": {"electrons_per_atom": 2.6, "centre_eV": -2.45, "lower_mark_eV": -6.1, "upper_mark_eV": -0.4}}, "states_at_the_fermi_level_per_eV_per_atom": 0.41, "mean_states_per_eV_per_atom_in_ranges_from_the_fermi_level": {"−1.5 to 0 eV": 0.38, "−0.3 to 0 eV": 0.4, "0 to 0.3 eV": 0.47, "0 to 1.5 eV": 0.5}, "shares_at_the_fermi_level_percent": {"Sr 4d": 35, "Ga 4p": 32, "Ga 4s": 4, "Ag 4d": 4, "the rest": 25}, "states_at_the_fermi_level_per_eV_per_atom_of_its_element": {"Sr 4d": 0.5, "Ag 4d": 0.04, "Ga 4s": 0.059, "Ga 4p": 0.46}}, "ground_state": {"method": "r²SCAN", "program": "our DFT code", "energy_above_hull_meV_per_atom": 77, "magnetic_order": "none"}, "notes_on_the_results": {"notes": ["Within 1.5 eV of the Fermi level the density of states, per eV and atom and averaged over about 0.1 eV, is highest (0.55) at +1.10 eV. Within 1.5 eV of the Fermi level it is lowest (0.29) at −1.45 eV."]}, "run_times": {"this_property": ["Our DFT code, r²SCAN single point with density of states, 2 runs (14 atoms, 320 k-points, 2,025-point k-mesh for the density of states): 82 to 95 s each on 16 vCPUs (AMD EPYC).", "Of these, the runs added for the analysis of the shells (methods run: r²SCAN) used 22 vCPU-minutes.", "Of these, the runs added for the analysis of the Fermi level (methods run: r²SCAN) used 25 vCPU-minutes.", "A calculation may also rest on runs that weren't added for it."]}}